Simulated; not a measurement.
{"formula": "Bi2MgF12", "space_group": "P-1", "property": "lattice thermal conductivity", "of": {"temperature_K": 300}, "method": {"name": "the phonons' Boltzmann equation with three-phonon, four-phonon and isotope scattering, and wave-like tunnelling between branches, on forces from r²SCAN+rVV10", "program": "The DFT code, phono3py 4.13 and FourPhonon 1.3, with our own scripts for the force constants", "known_error": "In our test of r²SCAN+rVV10 near 300 K on 14 crystals of layers or chains, and none of molecules, it was typically a factor of 1.4 from the measured value, and mostly too high."}, "notes": ["The crystal is taken as perfectly ordered, and any mixing of its elements on one kind of site, as in a solid solution, would usually lower the conductivity, and greatly if their masses differ widely.", "The conductivity is a mean over directions, for the perfect lattice as it is at 0 K, whether or not that survives to this temperature.", "The force constants were fitted to the forces in 142 randomly displaced supercells, with Born charges found by perturbation theory with r²SCAN.", "The strongest bonds set the cubic forces' share, which says little of a loosely held atom.", "The carriers' medians are weighted by the heat that each mode carries, and that of the free path needn't be the product of the other two. These medians follow whichever modes still carry the heat, so more scattering can raise them.", "Branches are counted from the lowest at each wavevector.", "The phonons' mesh has 495 wavevectors, and a listed mode's share of the heat is that of all its equivalent wavevectors together. The modes nearest Γ also stand for the longer waves that the mesh misses, so their shares, and those of the lowest frequencies, depend on the mesh.", "Tunnelling between branches is in the conductivity, and is left out of the shares of the heat and of the medians.", "Wavevectors q are in the reciprocal axes of the conventional cell.", "The vibrations are calculated without spin–orbit coupling, which can shift them with such heavy atoms.", "The remaining notes are on the crystal's structure and ground state.", "The gap of a halide in r²SCAN+rVV10 is typically 25 to 35% too narrow, by our tests."], "caution": "Some of these results are doubtful; see the notes after them.", "values": {"conductivity_W_per_m_K": 1.6, "conductivity_by_axis_W_per_m_K": {"a": null, "b": null, "c": null}, "principal_conductivities_W_per_m_K": [null, null, 1.9], "isotopically_pure_conductivity_W_per_m_K": 1.6, "conductivity_in_100_nm_grains_W_per_m_K": 1.3, "frequency_below_which_heat_is_carried_in_100_nm_grains_cm-1": {"50%": 42, "90%": 184}, "percent_of_heat_by_the_lowest_three_branches_in_100_nm_grains": 72, "lattice_thermal_diffusivity_mm2_per_s": 0.61, "isochoric_heat_capacity_MJ_per_m3_K": 2.61, "heat_carriers": {"median_free_path_nm": 14, "median_speed_km_per_s": 1.7, "median_lifetime_ps": 6.8, "percent_of_heat_capacity_that_carries_half_the_heat": 0.94}, "frequency_below_which_heat_is_carried_cm-1": {"50%": 36, "90%": 166}, "percent_of_heat_by_frequency_cm-1": {"0 to 25": 29, "25 to 50": 40, "50 to 75": 14, "75 to 100": 2, "100 to 125": 2, "125 to 150": 2, "150 to 175": 3, "175 to 200": 2, "200 to 225": 2, "225 to 250": 1, "over 250": 4}, "percent_of_heat_by_branch": {"1": 26, "2": 29, "3": 22, "4": 3, "5": 2, "6": 2, "7 to 45": 16}, "modes_that_carry_the_most_heat": [{"branch": 3, "at": "q = (0, 1/9, 0)", "equivalent_wavevectors": 2, "frequency_cm-1": 27, "speed_km_per_s": 3.2, "lifetime_ps": 23, "percent_of_heat": 2.7}, {"branch": 3, "at": "q = (1/11, 1/9, 0)", "equivalent_wavevectors": 2, "frequency_cm-1": 27, "speed_km_per_s": 3.3, "lifetime_ps": 18, "percent_of_heat": 2.2}, {"branch": 2, "at": "q = (1/11, 1/9, 0)", "equivalent_wavevectors": 2, "frequency_cm-1": 14, "speed_km_per_s": 2.0, "lifetime_ps": 44, "percent_of_heat": 2.1}, {"branch": 2, "at": "q = (1/11, 0, 0)", "equivalent_wavevectors": 2, "frequency_cm-1": 15, "speed_km_per_s": 2.2, "lifetime_ps": 41, "percent_of_heat": 2.0}, {"branch": 3, "at": "q = (1/11, 0, 0)", "equivalent_wavevectors": 2, "frequency_cm-1": 20, "speed_km_per_s": 3.0, "lifetime_ps": 22, "percent_of_heat": 2.0}, {"branch": 2, "at": "q = (0, 1/9, 0)", "equivalent_wavevectors": 2, "frequency_cm-1": 16, "speed_km_per_s": 2.1, "lifetime_ps": 33, "percent_of_heat": 1.6}, {"branch": 1, "at": "q = (1/11, 0, 0)", "equivalent_wavevectors": 2, "frequency_cm-1": 12, "speed_km_per_s": 2.0, "lifetime_ps": 32, "percent_of_heat": 1.3}, {"branch": 1, "at": "q = (1/11, 1/9, 1/5)", "equivalent_wavevectors": 2, "frequency_cm-1": 19, "speed_km_per_s": 2.2, "lifetime_ps": 24, "percent_of_heat": 1.3}], "heat_capacity_weighted_anharmonic_linewidth_percent_of_frequency": 3.7, "cubic_forces_at_classical_thermal_displacements_percent_of_harmonic": 19, "four_phonon_percent_of_heat_carrying_phonons_scattering": 14, "tunnelling_percent_of_conductivity": 18}, "structure": {"cell": {"a": 4.993, "b": 5.431, "c": 8.578, "alpha": 74.06, "beta": 89.55, "gamma": 63.44}, "sites": [["Bi", "2i", 0.2657, 0.5171, 0.7271], ["Mg", "1a", 0, 0, 0], ["F", "2i", -0.0012, 0.7433, 0.8737], ["F", "2i", 0.0507, 0.2481, 0.4617], ["F", "2i", 0.0633, 0.2571, 0.8044], ["F", "2i", 0.4433, 0.7539, 0.0599], ["F", "2i", 0.4455, 0.7507, 0.3805], ["F", "2i", 0.4688, 0.759, 0.7126]], "relaxed_in": "r²SCAN+rVV10", "starting_structure": "a guess, made by putting other elements into another crystal's structure, and relaxing or resizing it with learned potentials"}, "ground_state": {"method": "r²SCAN+rVV10", "program": "dft", "energy_above_hull_meV_per_atom": 0, "magnetic_order": "none"}, "notes_on_the_results": {"notes": ["The direction of the lowest principal value lies 4° from the normal to a and b.", "The lowest value by direction isn't settled, since much of it is tunnelling between modes, which this method overestimates across weakly bound layers or chains. So only the highest counts as a value.", "The conductivity would be 16% higher without four-phonon scattering, and 1% lower in the relaxation-time approximation.", "Our own correction for the longest sound waves, which phono3py's mesh samples poorly, gives 11% of the conductivity.", "The grains' walls are taken to scatter every phonon. The conductivity in grains includes 0.29 W/(m K) of tunnelling, which was calculated again with the walls' scattering added to the modes' widths.", "Tunnelling isn't calculated again for the mean values without four-phonon scattering and with one isotope of each element, but is held at 0.29 W/(m K).", "By the fitted force constants, the lowest optical mode at Γ is 67 cm⁻¹, with 71% of its kinetic energy on Bi and 29% on F; and the lowest mode of the waves that double the cell, at q = (0, 0, 1/2), is 27 cm⁻¹, moving the atoms mostly along b, with 65% of its kinetic energy on Bi and 31% on F. Under 40 cm⁻¹ the fit can be off by tens of cm⁻¹, and can hide a weak instability. A mode can be low because its atoms are heavy, so these shares needn't show which atom is held most loosely.", "A separate calculation of its harmonic spectrum, by frozen waves, found no imaginary mode at its own wavevectors.", "The remaining notes are on the crystal's structure and ground state.", "Learned potentials relaxed some other structures of this formula and put them higher, and DFT didn't calculate them, so one may still be lower."]}, "run_times": {"this_property": ["Drawing of randomly displaced supercells: 2 s on 4 vCPUs (AMD EPYC).", "r²SCAN+rVV10 single point, 132 runs: from 5 s (45 atoms, 2×2×2 k-mesh) to 17 s (75 atoms, 6 k-points) on 16 vCPUs (AMD EPYC), summing to 23 min.", "r²SCAN+rVV10 single point, 14 runs (45 atoms, 6 k-points): 17 to 21 s each on 4 vCPUs (AMD EPYC), summing to 4.6 min.", "r²SCAN DFPT permittivity and Born charges with their ground state (15 atoms, 60 k-points, further k-points of its own for the field's response): 26 s on 16 vCPUs (AMD EPYC).", "phono3py and FourPhonon, phonon Boltzmann transport with three-phonon scattering and randomly sampled four-phonon processes, after a fit of force constants to given forces (15 atoms, 495 three-phonon q-points): 9.9 min on 16 vCPUs (AMD EPYC).", "Together these used 9.3 vCPU-hours."]}}